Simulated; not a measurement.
{"formula": "BiInSeS2", "space_group": "P2_1/m", "property": "phonon spectrum", "method": {"name": "harmonic phonons by finite displacements in r²SCAN+rVV10", "program": "Our DFT code for the forces and phonopy 4.13 for the interpolation, with our own scripts for the force constants and sums", "known_error": "In our tests of r²SCAN, 11 of 136 crystals with a measured structure had an imaginary mode, and in 7 crystals whose lowest mode was at 20i to 73i cm⁻¹, VASP's lay within 9 cm⁻¹ of it."}, "notes": ["The force constants are from frozen waves at 8 distinct wavevectors, on a superlattice that is at least 7 Å across.", "The LO–TO splitting is from Born charges and ε∞ found by perturbation theory in our DFT code with r²SCAN.", "The dispersion's lines are in the reciprocal axes of the conventional cell, and run from Γ up to the wave that doubles the primitive cell. A point with * is interpolated, which is least sure for the lowest branches, and can make a real mode imaginary. At ζ = 0 the longitudinal modes have their shift for that direction. On a superlattice under 10 Å across, a low mode with * can be off by half or more, as one was in our test of HfVGe. Here the interpolation may well make the lowest modes too soft.", "A negative frequency is an imaginary one.", "Wavevectors q are in the reciprocal axes of the conventional cell.", "The vibrations are calculated without spin–orbit coupling, which can shift them with such heavy atoms.", "The remaining notes are on the crystal's structure and ground state.", "Without spin–orbit coupling, the gap in r²SCAN+rVV10 of a compound of Pb, Bi or Po can be far wider than the real one, as it is in PbTe and Bi₂Te₃.", "With spin–orbit coupling a gap in r²SCAN+rVV10 is usually too narrow, so it needn't be nearer the real one than the gap without."], "caution": "Some of these results are doubtful; see the notes after them.", "values": {"has_imaginary_modes": null, "highest_frequency_cm-1": 301, "optical_frequencies_at_gamma_cm-1": [42, 49, 53, 55, 70, 73, 76, 79, 89, 106, 106, 122, 152, 160, 180, 190, 194, 202, 203, 204, 221, 235, 245, 251, 263, 277, 296], "frequencies_at_zone_boundary_cm-1": {"q = (0, 0, 1/2)": [17, 31, 32, 36, 47, 57, 61, 69, 71, 71, 93, 100, 100, 101, 125, 157, 161, 182, 189, 194, 203, 205, 221, 236, 247, 248, 263, 270, 281, 291], "q = (1/2, 0, 1/2)": [19, 33, 34, 41, 53, 54, 71, 71, 73, 91, 91, 95, 104, 114, 143, 155, 166, 184, 189, 199, 203, 204, 205, 221, 238, 240, 255, 263, 285, 300], "q = (1/2, 0, 0)": [27, 30, 31, 39, 51, 59, 66, 70, 73, 79, 91, 98, 102, 110, 122, 155, 163, 184, 191, 193, 194, 207, 221, 235, 242, 243, 256, 263, 285, 296], "q = (1/2, 1/2, 1/2)": [42, 42, 61, 61, 63, 63, 75, 75, 93, 93, 106, 106, 115, 115, 150, 150, 163, 163, 189, 189, 216, 216, 229, 229, 240, 240, 254, 254, 281, 281], "q = (1/2, 1/2, 0)": [42, 42, 52, 52, 69, 69, 71, 71, 92, 92, 105, 105, 118, 118, 145, 145, 166, 166, 187, 187, 212, 212, 229, 229, 239, 239, 257, 257, 281, 281], "q = (0, 1/2, 1/2)": [44, 44, 58, 58, 66, 66, 89, 89, 92, 92, 109, 109, 120, 120, 151, 151, 164, 164, 187, 187, 216, 216, 228, 228, 236, 236, 255, 255, 285, 285], "q = (0, 1/2, 0)": [45, 45, 56, 56, 67, 67, 79, 79, 101, 101, 108, 108, 119, 119, 147, 147, 165, 165, 185, 185, 216, 216, 235, 235, 238, 238, 252, 252, 284, 284]}, "dispersion_cm-1": {"(ζ, 0, 0)": {"ζ = 0": [0, 0, 0, 42, 49, 53, 55, 70, 73, 77, 79, 89, 106, 106, 130, 152, 166, 180, 190, 194, 203, 204, 221, 222, 235, 251, 263, 271, 289, 296], "ζ = 1/4*": [-22, 21, 26, 35, 50, 55, 57, 73, 73, 78, 82, 96, 107, 108, 124, 155, 161, 184, 190, 194, 203, 205, 221, 228, 235, 251, 259, 267, 286, 296], "ζ = 1/2": [27, 30, 31, 39, 51, 59, 66, 70, 73, 79, 91, 98, 102, 110, 122, 155, 163, 184, 191, 193, 194, 207, 221, 235, 242, 243, 256, 263, 285, 296]}, "(0, ζ, 0)": {"ζ = 0": [0, 0, 0, 42, 50, 53, 55, 70, 73, 76, 89, 106, 106, 122, 135, 152, 160, 180, 192, 202, 203, 204, 221, 235, 245, 251, 258, 263, 277, 296], "ζ = 1/4*": [20, 43, 43, 55, 57, 65, 71, 82, 88, 89, 104, 106, 122, 132, 139, 155, 163, 174, 188, 190, 202, 212, 232, 233, 240, 246, 252, 255, 270, 292], "ζ = 1/2": [45, 45, 56, 56, 67, 67, 79, 79, 101, 101, 108, 108, 119, 119, 147, 147, 165, 165, 185, 185, 216, 216, 235, 235, 238, 238, 252, 252, 284, 284]}, "(0, 0, ζ)": {"ζ = 0": [0, 0, 0, 42, 49, 55, 61, 70, 73, 79, 89, 92, 106, 106, 137, 152, 162, 180, 190, 194, 203, 204, 221, 235, 241, 249, 263, 268, 277, 296], "ζ = 1/4*": [11, 18, 27, 40, 43, 59, 60, 71, 72, 81, 85, 92, 104, 108, 129, 156, 161, 181, 189, 194, 203, 204, 221, 235, 244, 249, 263, 269, 278, 294], "ζ = 1/2": [17, 31, 32, 36, 47, 57, 61, 69, 71, 71, 93, 100, 100, 101, 125, 157, 161, 182, 189, 194, 203, 205, 221, 236, 247, 248, 263, 270, 281, 291]}}, "density_of_states": {"bin_width_cm-1": 20, "percent_of_modes": [1, 5, 10, 10, 9, 8, 5, 6, 5, 7, 7, 10, 8, 4, 4, 0], "percent_imaginary": 0.5}, "mean_frequency_cm-1": null, "zero_point_energy_meV_per_atom": null, "vibrational_entropy_J_per_K_mol_atoms": null, "isochoric_heat_capacity_J_per_K_mol_atoms": null}, "structure": {"cell": {"a": 6.609, "b": 3.978, "c": 9.954, "beta": 92.11}, "sites": [["Bi", "2e", 0.1137, 0.25, 0.3564], ["In", "2e", 0.7354, 0.25, 0.9876], ["Se", "2e", 0.0738, 0.25, 0.8434], ["S", "2e", 0.4312, 0.25, 0.145], ["S", "2e", 0.7561, 0.25, 0.4747]], "relaxed_in": "r²SCAN+rVV10", "starting_structure": "a calculated one, made by putting other elements into a structure from the Materials Project or the Crystallography Open Database and relaxing it with the learned potential PET-OMat"}, "ground_state": {"method": "r²SCAN+rVV10", "program": "our DFT code", "energy_above_hull_meV_per_atom": 46, "magnetic_order": "none"}, "notes_on_the_results": {"notes": ["It isn't settled whether any mode is imaginary. Although no mode is imaginary at the wavevectors that were calculated, the interpolation makes 0.5% of the modes between them imaginary, down to 28i cm⁻¹. Calculated directly at q = (1/4, 0, 1/4), where it gave 27i, the lowest mode is 23 cm⁻¹.", "The optical frequencies at Γ are without the shift of the longitudinal modes, which takes none above the highest.", "The zone's boundary is listed only where a wave doubles the cell. The softest mode there has 32% of its kinetic energy on In, 29% on Bi, 24% on Se and 15% on S, and moves the atoms mostly along a.", "The sums over the modes don't count as values, since they need every mode to be real, which is in doubt. With every imaginary mode, which is 0.5% of all, taken as a real one of the same size, the sums over the zone give a mean frequency of 150 cm⁻¹, a zero-point energy of 27.8 meV per atom, and at 298 K an entropy of 38.5 and a heat capacity of 23.6 J/(K·mol of atoms)."]}, "run_times": {"this_property": ["Our DFT code, r²SCAN+rVV10 single point, 2 runs (10 atoms, 96 k-points): 16 to 17 s each on 4 vCPUs (AMD EPYC).", "Our DFT code, r²SCAN+rVV10 single point, 92 runs: from 8 s (10 atoms, 96 k-points) to 60 s (40 atoms, 24 k-points) on 16 vCPUs, summing to 32 min.", "Our DFT code, r²SCAN DFPT permittivity and Born charges with their ground state (10 atoms, 60 k-points, 385-point k-mesh for the density and further k-points of its own for the field's response): 72 s on 16 vCPUs (AMD EPYC).", "phonopy, phonon spectrum and thermal properties from given force constants (10 atoms): 3 s on 4 vCPUs (AMD EPYC).", "phonopy, phonon density of states from given force constants (10 atoms): 1 s on 4 vCPUs (AMD EPYC).", "phonopy, phonon dispersion from given force constants (10 atoms): 1 s on 4 vCPUs (AMD EPYC).", "Together these used 8.8 vCPU-hours."]}}